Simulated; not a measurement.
{"formula": "CsTl(NO3)2", "space_group": "C2/c", "property": "relaxed structure and formation energy", "method": {"name": "r²SCAN", "program": "our DFT code", "known_error": "On oxides and halides in our tests, it missed measured formation enthalpies by 0.07 eV per atom and volumes by 1% on average. Its competing phases and elements may have used any of our builds. Put on one zero, their energies agreed within 0.13 meV per atom in nine of ten, but about one magnetic run in fifty ended in another state."}, "notes": ["The values with spin–orbit coupling rest on a further run, with no atom moved. All the others leave it out. In our tests on six compounds, our DFT code and VASP differed by 0.01 eV per atom on average in the coupling's effect on the formation energy.", "The hull is built from a list of measured and predicted phases of these elements, in the same method. Most of those were relaxed by a learned potential and then loosely by DFT, which in a few left the potential's cell as it was.", "Without spin–orbit coupling, which lowers free atoms of Tl, Pb, Bi and Po, the cohesive energy is too high.", "A label such as O1 counts that element's sites, in the structure's order.", "The formation energy is relative to bcc Cs, hcp Tl, N₂ molecules and O₂ molecules.", "Our list of phases has no other structure of this formula, so none was compared.", "The gap in r²SCAN is typically 20 to 30% too narrow, by our tests."], "structure": {"cell": {"a": 9.852, "b": 11.157, "c": 7.894, "beta": 114.04}, "sites": [["Cs", "4e", 0, 0.1426, 0.25], ["Tl", "4e", 0, 0.622, 0.25], ["N", "8f", 0.2243, 0.3989, 0.2808], ["O", "8f", 0.0985, 0.4054, 0.1477], ["O", "8f", 0.2092, 0.1992, 0.6776], ["O", "8f", 0.2186, 0.0084, 0.6271]], "relaxed_in": "r²SCAN", "before_relaxation": {"source": "a calculated one from the Alexandria database", "space_group": "C2/c", "cell": {"a": 9.296, "b": 12.053, "c": 7.568, "beta": 106.63}, "sites": [["Cs", "4e", 0, 0.1429, 0.25], ["Tl", "4e", 0, 0.5929, 0.25], ["N", "8f", 0.2415, 0.3795, 0.2748], ["O", "8f", 0.1189, 0.3809, 0.1448], ["O", "8f", 0.189, 0.2108, 0.6776], ["O", "8f", 0.2083, 0.0309, 0.641]]}}, "values": {"formation_energy_eV_per_atom": -0.814, "energy_above_hull_meV_per_atom": 19, "cohesive_energy_eV_per_atom": 3.75, "band_gap_eV": 3.85, "gap_is_direct": false, "least_direct_gap_eV": 3.91, "density_g_per_cm3": 3.87, "volume_Å3_per_atom": 19.81, "magnetic_order": "none", "formation_energy_with_spin_orbit_eV_per_atom": -0.795, "band_gap_with_spin_orbit_eV": 3.81, "least_direct_gap_with_spin_orbit_eV": 3.86, "dimensions_of_bonding": 3, "is_polar": false, "nearest_neighbours_Å": {"N–O": 1.25, "Tl–O": 2.84, "Cs–O": 3.18}, "neighbours": {"Cs": "10 O at 3.18 to 3.29 Å", "Tl": "8 O at 2.84 to 3.08 Å", "N": "3 O (1 at 1.25 and 2 at 1.26 Å)", "O1": "1 N at 1.26 Å, 2 Tl at 2.84 and 2.90 Å and 1 Cs at 3.29 Å", "O2": "1 N at 1.25 Å, 1 Tl at 3.08 Å and 2 Cs at 3.21 and 3.22 Å", "O3": "1 N at 1.26 Å, 1 Tl at 2.92 Å and 2 Cs at 3.18 and 3.24 Å"}, "shortest_distances_of_other_pairs_Å": {"Tl–N": 3.27, "Cs–N": 3.56}, "lowest_mixture_of_other_formulas": [{"formula": "CsNO3", "space_group": "P3_1", "share_of_atoms": 0.5, "formation_energy_eV_per_atom": -1.072}, {"formula": "TlNO3", "space_group": "Pnma", "share_of_atoms": 0.5, "formation_energy_eV_per_atom": -0.594, "structure_is_from": "the Materials Project"}], "energy_above_that_mixture_meV_per_atom": 19}, "notes_on_the_results": {"notes": ["DFT reaches this structure both by itself and after a learned potential has taken the relaxation's first steps. No distortion of lower symmetry was looked for, except any that an order of spins or orbitals brings, so the crystal may be unstable against one.", "Through its 8 O, Tl shares edges with 2 Tl and 2 N, and corners with 4 N. Through its 3 O, N shares an edge with 1 Tl, and corners with 2 Tl. That count leaves out Cs.", "No moments survive from a start with parallel spins.", "The band gap is indirect, from a point near k = (0.64, 0, −0.39) to the zone-boundary point k = (0.5, 0.5, 0). The least direct gap lies at a point near k = (0.4, 0.26, −0.12). Here k is in the reciprocal axes of the conventional cell."]}, "run_times": {"relaxation_and_ground_state": ["The learned potential PET-MAD, first guess at the structure, which DFT may not use (20 atoms): 16 s on 4 vCPUs (AMD EPYC).", "Our DFT code, r²SCAN single point, 3 runs (20 atoms): from 13 s (18 k-points) to 21 s (3×3×3 k-mesh, spin-polarised) on 4 vCPUs (Intel Xeon), summing to 55 s.", "Our DFT code, r²SCAN relaxation, 4 runs (20 atoms): from 8 s (18 k-points, 7 steps) to 17 s (3×3×3 k-mesh, 8 steps) on 16 vCPUs, summing to 53 s.", "Our DFT code, r²SCAN single point with band energies, 3 runs (20 atoms, 3×3×3 k-mesh): from 8 s (bands at 30 k-points) to 19 s (bands at 78 k-points) on 16 vCPUs (Intel Xeon), summing to 41 s.", "Our DFT code, r²SCAN+SOC single point with band energies (20 atoms, 18 k-points, bands at 13 k-points): 10 s on 16 vCPUs (Intel Xeon).", "Together these used 32 vCPU-minutes."]}}